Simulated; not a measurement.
{"formula": "Y2Cu4Ga3Al", "space_group": "P-4m2", "property": "relaxed structure and formation energy", "method": {"name": "r²SCAN", "program": "dft", "known_error": "On alloys and other crystals with few anions or none in our tests, it missed measured formation enthalpies by 0.05 eV per atom and volumes by 1.5% on average. Its competing phases and elements may have used any of our builds. Put on one zero, their energies agreed within 0.13 meV per atom in nine of ten, but about one magnetic run in fifty ended in another state."}, "notes": ["A learned potential took the relaxation's first steps, and DFT finished it. No distortion of lower symmetry was looked for, except any that an order of spins or orbitals brings, so the crystal may be unstable against one.", "The hull is built from a list of measured and predicted phases of these elements, in the same method. Most of those were relaxed by a learned potential and then loosely by DFT, which in a few left the potential's cell as it was.", "In our tests the cohesive energies of 22 transition metals missed by 0.4 eV per atom on average, and a compound carries its elements' errors in proportion.", "The states at the Fermi level are averaged over about 0.1 eV.", "A label such as Cu1 counts that element's sites, in the structure's order.", "The formation energy is relative to hcp Y (ferromagnetic in r²SCAN, unlike the real metal; the moments lower that metal by about 40 meV per Y atom), fcc Cu, α-Ga and fcc Al.", "Our list of phases has no other structure of this formula, so none was compared."], "values": {"formation_energy_eV_per_atom": -0.49, "energy_above_hull_meV_per_atom": 7, "cohesive_energy_eV_per_atom": 4.08, "band_gap_eV": 0.0, "states_at_fermi_level_per_eV_per_atom": 0.45, "unenhanced_sommerfeld_coefficient_mJ_per_K2_per_mol_of_atoms": 1.07, "density_g_per_cm3": 6.59, "volume_Å3_per_atom": 16.83, "magnetic_order": "none", "dimensions_of_bonding": 3, "is_polar": false, "nearest_neighbours_Å": {"Cu–Ga": 2.37, "Cu–Al": 2.46, "Y–Ga": 3.11}, "neighbours": {"Y": "6 Ga (4 at 3.11 and 2 at 3.29 Å), 8 Cu (4 at 3.12 and 4 at 3.21 Å) and 2 Al at 3.29 Å", "Cu1 and Cu2": "4 Ga at 2.42 Å, 4 Cu at 2.88 Å and 4 Y at 3.21 Å [distorted cuboctahedron]", "Cu3": "3 Ga (1 at 2.37 and 2 at 2.46 Å), 2 Al at 2.46 Å and 4 Y at 3.12 Å", "Ga1": "4 Cu at 2.46 Å, 4 Al at 2.88 Å and 4 Y at 3.29 Å [distorted cuboctahedron]", "Ga2": "5 Cu (1 at 2.37 and 4 at 2.42 Å) and 4 Y at 3.11 Å", "Al": "4 Cu at 2.46 Å, 4 Ga at 2.88 Å and 4 Y at 3.29 Å [distorted cuboctahedron]"}, "shortest_distances_of_other_pairs_Å": {"Ga–Ga": 3.9}, "lowest_mixture_of_other_formulas": [{"formula": "YCuGa2", "space_group": "Cmcm", "share_of_atoms": 0.4, "formation_energy_eV_per_atom": -0.596, "structure_is_by_analogy": true}, {"formula": "YCu3Al2", "space_group": "Cmmm", "share_of_atoms": 0.3, "formation_energy_eV_per_atom": -0.445, "structure_is_by_analogy": true}, {"formula": "YCu3Ga2", "space_group": "Cmmm", "share_of_atoms": 0.3, "formation_energy_eV_per_atom": -0.417, "structure_is_by_analogy": true}], "energy_above_that_mixture_meV_per_atom": 7}, "structure": {"cell": {"a": 4.076, "c": 10.128}, "sites": [["Y", "2g", 0, 0.5, 0.2455], ["Cu", "1a", 0, 0, 0], ["Cu", "1b", 0.5, 0.5, 0], ["Cu", "2g", 0, 0.5, 0.6358], ["Ga", "1c", 0.5, 0.5, 0.5], ["Ga", "2g", 0, 0.5, 0.8703], ["Al", "1d", 0, 0, 0.5]], "relaxed_in": "r²SCAN", "before_relaxation": {"source": "a calculated one from the Alexandria database", "space_group": "P-4m2", "cell": {"a": 4.116, "c": 10.19}, "sites": [["Y", "2g", 0, 0.5, 0.2446], ["Cu", "1a", 0, 0, 0], ["Cu", "1b", 0.5, 0.5, 0], ["Cu", "2g", 0, 0.5, 0.6351], ["Ga", "1c", 0.5, 0.5, 0.5], ["Ga", "2g", 0, 0.5, 0.869], ["Al", "1d", 0, 0, 0.5]]}}, "notes_on_the_results": {"notes": ["No lower state came from starting with parallel or opposed spins."]}, "run_times": {"relaxation_and_ground_state": ["The learned potential PET-MAD, first guess at the structure, which DFT may not use (10 atoms): 15 s on 4 vCPUs (AMD EPYC).", "r²SCAN single point, 10 runs: from 12 s (10 atoms, 196 k-points, light settings) to 68 s (20 atoms, 98 k-points, spin-polarised, light settings) on 4 vCPUs (AMD EPYC), summing to 4.8 min.", "r²SCAN single point, 2 runs (20 atoms, 108 k-points, spin-polarised, light settings): 24 to 25 s each on 16 vCPUs (AMD EPYC).", "r²SCAN relaxation, 2 runs (10 atoms): 11 s (576 k-points, 5 steps) and 15 s (256 k-points, 7 steps) on 16 vCPUs (AMD EPYC).", "r²SCAN single point with band energies (10 atoms, 256 k-points, bands at 148 k-points): 15 s on 16 vCPUs (AMD EPYC).", "Together these used 44 vCPU-minutes."]}}